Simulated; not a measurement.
{"formula": "HfNb2Co9", "space_group": "R-3m", "property": "magnetic moments under pressure", "method": {"name": "r²SCAN, from cells of slightly less and more volume with the shape and atoms relaxed, at 0 K", "program": "dft", "known_error": "In our tests of r²SCAN on three strongly magnetic metals, the net moment's fall with pressure was within 12% of the measured one in two of them, but three times too small in YFe₂, and in 29 crystals whose d ln m/d ln V was 1 or more, another meta-GGA found no magnetic order in half, and typically differed by a factor of two in the rest."}, "notes": ["The values leave out spin–orbit coupling.", "The remaining notes are on the crystal's structure and ground state.", "r²SCAN puts the magnetic metals Cr, Fe and Co too low in energy beside many of their compounds, so one that has been made can seem unstable, most of all where that element is among its competing phases.", "r²SCAN can give a metal moments that are too large, or that the real one lacks, and can choose the wrong order."], "caution": "Some of these results are doubtful; see the notes after them.", "structure": {"cell": {"a": 4.754, "c": 23.519}, "sites": [["Hf", "3a", 0, 0, 0], ["Nb", "6c", 0, 0, 0.1436], ["Co", "3b", 0, 0, 0.5], ["Co", "6c", 0, 0, 0.3327], ["Co", "18h", 0.1663, 0.8337, 0.2493]], "relaxed_in": "r²SCAN", "starting_structure": "a calculated one from the Alexandria database"}, "values": {"log_moment_slope_with_log_volume": 1.13, "hydrostatic_bulk_modulus_GPa": 179}, "ground_state": {"method": "r²SCAN", "program": "dft", "energy_above_hull_meV_per_atom": 53, "magnetic_order": "ferromagnetic"}, "notes_on_the_results": {"notes": ["With 2% less and more volume (steps of 0.02 in ln V), and the shape and atoms relaxed, in the same magnetic order, the pressure changes by +3.63 and −3.53 GPa, which is a bulk modulus of 179 GPa. Each 1% of volume changes a by 0.30% and c by 0.40%.", "The integral of the spin density's size, which is 1.47 μB per atom, changes by −2.25% when squeezed and by +2.29% when stretched, so d ln m/d ln V is 1.13. The net moment changes by −0.476 and +0.380 μB per formula unit.", "Its elastic constants didn't settle whether the structure is mechanically stable, and these results are for it with its symmetry kept."]}, "run_times": {"this_property": ["r²SCAN relaxation in a fixed cell, 7 runs (12 atoms, 784 k-points, spin-polarised): from 56 s (2 steps) to 2.4 min (5 steps) on 16 vCPUs (Intel Xeon), summing to 11 min."]}}